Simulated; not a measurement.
{"formula": "Ba3BiN", "space_group": "P6_3/mmc", "property": "core-level shift in X-ray photoemission", "of": {"line": "Ba 3d", "reference": "barium, in space group 229"}, "method": {"name": "r²SCAN without spin–orbit coupling, with a core electron taken out of one atom in a supercell of 60 atoms, and the valence electrons relaxed (ΔSCF). Our own script subtracts the reference crystal's result", "program": "VASP 6.6.1, with our DFT code and pydefect 0.10.1 for a charged supercell's images", "known_error": "In our tests on 31 lines of mostly covalent crystals with a gap and no oxygen or halogen, it missed the measured shifts by 0.3 eV on average, usually too high, and by about 0.9 in diamond, AlN and ZnS, while in ionic oxides most shifts were about 1 eV too high."}, "notes": ["The hole leaves the supercell charged. The screening part includes a correction of +0.17 eV for its periodic images, with the electrons' permittivity of 9.3 to 10.0 that our DFT code gives in r²SCAN.", "Counted from the valence band's top, as the known error's measurements of such crystals are too, a shift tells as much of that top as of the atom's charge. Counted from the Fermi level, as most spectra are, the line would lie higher by up to that top's real distance from the conduction band. The top is r²SCAN's, whose error differs between kinds of state, so a small shift between two crystals with unlike tops may be the functional's.", "If the valence band's top is mainly of the p states of Bi, spin–orbit coupling would raise it, and the shift with it, by tenths of an eV.", "A positive shift is a higher binding energy than the reference's. The initial-state part is from the level's depth in the ground state, and the screening part is positive where the hole is screened less well than in the reference. Satellites, vibrations and surfaces are left out.", "The level's depth is from the crystal's own cell, and the screening part from two runs of the supercell with the same settings, with the hole and without. There the hole's atom is a species of its own, and the others may have softer PAW files.", "The reference was calculated at its measured structure.", "The remaining notes are on the crystal's structure and ground state.", "Without spin–orbit coupling, the gap in r²SCAN+rVV10 of a compound of Pb, Bi or Po can be far wider than the real one, as it is in PbTe and Bi₂Te₃.", "With spin–orbit coupling a gap in r²SCAN+rVV10 is usually too narrow, so it needn't be nearer the real one than the gap without."], "caution": "The crystal's structure or ground state is in some doubt; see the notes after the results.", "structure": {"cell": {"a": 7.616, "c": 6.668}, "sites": [["Ba", "6h", 0.8413, 0.6826, 0.25], ["Bi", "2c", "1/3", "2/3", 0.25], ["N", "2a", 0, 0, 0]], "relaxed_in": "r²SCAN+rVV10", "starting_structure": "a calculated one from the Materials Project"}, "values": {"binding_energy_from_the_valence_band_top_eV": 779.59, "binding_energy_shift_eV": -0.91, "initial_state_part_eV": -1.63, "screening_part_eV": 0.72, "counted_from": "the valence band's top", "reference_counted_from": "the Fermi level"}, "ground_state": {"method": "r²SCAN+rVV10", "program": "our DFT code", "energy_above_hull_meV_per_atom": 0, "magnetic_order": "none"}, "notes_on_the_results": {"notes": ["The remaining notes are on the crystal's structure and ground state.", "Learned potentials relaxed some other structures of this formula and put them higher, and DFT didn't calculate them, so one may still be lower."]}, "run_times": {"this_property": ["Our DFT code, r²SCAN DFPT permittivity and Born charges with their ground state (10 atoms, 150 k-points, further k-points of its own for the field's response): 33 s on 16 vCPUs (AMD EPYC).", "pydefect, image-charge correction: 1 s on 4 vCPUs (Intel Xeon).", "Its runs, timed or not, include those on its reference."]}}